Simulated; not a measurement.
{"formula": "AuSnNb2S4", "space_group": "P-3m1", "property": "Mössbauer parameters", "of": {"nucleus": "119Sn"}, "method": {"name": "r²SCAN", "program": "dft", "known_error": "In our tests its isomer shifts missed 27 measured ones by 0.12 mm/s on average, and its splittings were typically a quarter off, and too large for tin(II)."}, "notes": ["The parameters are for atoms at rest. Velocities are for the γ ray of 23.87 keV. The splitting has the sign of eQVzz, for the excited level's tabulated quadrupole moment Q of −132 mb (Stone, IAEA, INDC(NDS)-0833, 2021).", "The isomer shift is against CaSnO₃ or SnO₂, from the density at the nucleus by a straight line that is fitted to the measured shifts of 27 sites. How well it ranks similar crystals hasn't been tested.", "Spin–orbit coupling is left out, which can move the gradients at and beside Au and Sn. In our tests it moved some heavy elements' by next to nothing, and Bi's in Bi₂Se₃ by over half."], "structure": {"cell": {"a": 3.351, "c": 16.434}, "sites": [["Au", "1a", 0, 0, 0], ["Sn", "1b", 0, 0, 0.5], ["Nb", "2d", "1/3", "2/3", 0.2348], ["S", "2c", 0, 0, 0.1411], ["S", "2c", 0, 0, 0.3287]], "relaxed_in": "r²SCAN", "starting_structure": "a calculated one from the Open Quantum Materials Database"}, "values": {"sites": {"Sn": {"isomer_shift_mm_per_s": 3.08, "quadrupole_splitting_mm_per_s": -1.18, "Vzz_1e21_V_per_m2": 14.2, "asymmetry": 0, "Vzz_axis": "along c (towards a neighbouring S)"}}}, "ground_state": {"method": "r²SCAN", "program": "dft", "energy_above_hull_meV_per_atom": 25, "magnetic_order": "none"}, "notes_on_the_results": {"notes": ["By Löwdin's projections, Sn's valence shell holds 1.71 s and 2.08 p electrons, of which the p orbital along the axis of Vzz holds 0.56 electrons, and the two across it 0.76 each on average. These counts move charge from anions to cations, so they compare only between sites with like neighbours, and to about 0.03 electron. In our tests such counts followed large changes of a gradient, but not always those of about 10%. In a few test crystals an s electron was worth about +3.6 mm/s of shift, and a p electron −0.4."]}, "run_times": {"this_property": ["r²SCAN single point with electric field gradients, 2 runs (8 atoms): 7 s (1,444 k-points) and 10 s (2,304 k-points) on 16 vCPUs (AMD EPYC).", "r²SCAN single point (8 atoms, 576 k-points): 17 s on 4 vCPUs (AMD EPYC).", "Together these used 5.7 vCPU-minutes."]}}